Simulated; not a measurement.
{"formula": "Ta2NbAl2", "space_group": "P4/mbm", "property": "Bader charges", "method": {"name": "r²SCAN, with Bader's analysis of the density", "program": "our DFT code", "known_error": "In our tests on over 100 crystals, our DFT code's and VASP's mean charges of an element differed by 0.01 e in the median, and by about 0.3 e at most, in perchlorates, where our DFT code's match a calculation with all the electrons."}, "notes": ["A Bader charge is not an oxidation state: in a salt it's usually smaller, and in an alloy it also counts how the atoms share the space.", "Our own script averages the atoms' charges, and gives any maximum of the density on a bond between two like atoms of a non-metal or metalloid to those atoms.", "Electrons between the atoms, as in an electride, count as an atom's unless the density has a maximum there.", "The values leave out spin–orbit coupling."], "caution": "Some of these results are doubtful; see the notes after them.", "structure": {"cell": {"a": 6.961, "c": 3.488}, "sites": [["Ta", "4g", 0.174, 0.674, 0], ["Nb", "2b", 0, 0, 0.5], ["Al", "4h", 0.3743, 0.8743, 0.5]], "relaxed_in": "r²SCAN", "starting_structure": "a calculated one from the Alexandria database"}, "values": {"mean_charges_e": {"Ta": -0.02, "Nb": 0.43, "Al": null}, "mean_basin_volumes_Å3": {"Ta": 19.6, "Nb": 17.8, "Al": 12.8}, "electrons_outside_the_atoms_per_formula_unit": null}, "ground_state": {"method": "r²SCAN", "program": "our DFT code", "energy_above_hull_meV_per_atom": 72, "magnetic_order": "none"}, "notes_on_the_results": {"notes": ["The density has maxima away from the nuclei, whose 0.53 electrons per formula unit belong to no atom.", "Some are so faint that a small change of the density could remove them. Al has +0.06 e with them and about −0.20 without, so its charge is not settled.", "The basins leave out 2% of the cell, where the density is under 0.001 electrons per bohr³ or belongs to no atom."]}, "run_times": {"this_property": ["Our DFT code, r²SCAN single point with Bader charges (10 atoms, 504 k-points): 72 s on 4 vCPUs (Intel Xeon)."]}}